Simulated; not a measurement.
{"film": "Mo3Si", "face": "Mo₃Si(110)", "precursor": "MoCl4", "co_reactants": ["SiCl4", "H2"], "about": "A calculated cycle of thermal atomic layer deposition (ALD), in growth on one face of the film itself, so it says nothing of nucleation on another material. Its values are calculated, and use a measurement only where they say so. The precursor and the process may never have been tried, and volatility wasn't calculated. * marks an adsorbed species, (g) a gas and (s) a solid. Formulas show which atoms are joined, and no multiple bonds.", "caveat": "In rev-vdW-DF2's tests of this slab with Cl, CO and an adatom, a finer k-mesh than the energies' moved an energy of adsorption by up to 0.008 eV (0.5%), a wider cell (where the site was the same) by 0.005 eV (0.3%), and more held layers by 0.05 eV (3.1%), where the percentages are of those energies' mean size.", "series": ["Thermal ALD on Mo₃Si(110) with SiCl4 and then H2, in which the metal's precursor changes", "Thermal ALD on Mo₃Si(110) from MoCl4, in which the co-reactant changes", "Thermal ALD from MoCl4 and SiCl4 and then H2, in which the film or its face changes"], "conditions": "MoCl4 at 10 Pa for 2 s, then SiCl4 at 100 Pa for 10 s, then H2 at 100 Pa for 10 s, each followed by 5 s in vacuum. Single MoCl4 units are in equilibrium with larger molecules, which are taken to land as such units with no barrier.", "method": {"slab": "The slab was cut from the crystal at rev-vdW-DF2's lattice (a = 4.891 Å), and is 6.7 Å thick, with its lowest 44% of atoms held and Si outermost. In rev-vdW-DF2 it had the lowest surface energy of 15 endings of 5 low-index faces that aren't polar, each in its smallest cell, at chemical potentials midway between those of the film's equilibria with its two neighbouring solids.", "dft": "Plane-wave PAW DFT in our DFT code. Each adsorbed fragment and each step was calculated alone on a slab about 11 to 14 Å wide. Learned potentials proposed poses and paths, and rev-vdW-DF2 gave the structures and the adsorbates' harmonic vibrations. r²SCAN+rVV10, optB88-vdW and RPBE are single points on those. optB88-vdW is close kin to rev-vdW-DF2, so their agreement shows little. RPBE has no dispersion, and can leave a molecule unbound on those structures, which acts as a false barrier to its landing, so its kinetics means little for bulky precursors.", "network": "The steps were listed by rule: the loss of each ligand, the scissions of small fragments, chosen transfers of H and of ligands, and the ways to volatile products. A step outside that list may be faster. A metal complex or silane that any of our cycles doses is taken only in the pose in which it lands, even where a step makes it on the face. Some have a form that is lower by 0.2 to about 2 eV, so such a step can be far too slow.", "rates": "Harmonic transition-state theory, on the adsorbates' own modes less a saddle's lowest, with those under 50 cm⁻¹ raised to that, and ideal gases with their full entropy. There's no tunnelling, and equivalent paths count once. Diffusion and a molecule's landing in its adsorbed state are assumed to have no barrier. An atom joins or leaves a solid, with no barrier, as a bare adatom. On a flat face a lone one usually lies well above the solid, so the last ligand may leave more easily at a real step or island. A metal atom can also do so with one of the face's O, as at a kink, and in a further run with one halogen. Either can give etching, which may or may not be real. Where DFT's layers of a compound film's own elements, or of Al or Zn, gather into islands, atoms also pass straight between those and the solids, which can speed etching as well as growth, though a step's values are a lone adatom's. Other atoms first have to leave theirs.", "simulation": "Our own mean-field rate equations, with 15 sites a nm² and nothing fitted to measurements, ran from the clean face for up to 100 cycles. Residues can go on building up for thousands, so even a growth that isn't marked as still changing may later fall, or stop. By-products never return, one with a metal, Si or B but no C or H leaves no faster than its vapour pressure in that functional allows (where it isn't also a reactant, and the calculated solids and 100 Pa of O2 can make it up; RPBE's is often many powers of ten above the others', and can give false etching), and the face keeps its structure. In a cycle, residues stay on top and block the face, and a solid that their chemical potentials favour is only noted. The precursor was also run by itself, on the steps that all its cycles on this face share, and once more with its metal's carbides, nitrides, oxides and phosphides free to grow and one atomic layer of the film within reach. Any carbon of its own can also become graphite, with no barrier, in a third such run, and in no other. In those three its own O, and its N except on a nitride, are crowded as its other fragments are. No other solid has a surface of its own, so the model can miss the growth of an oxide that ends a real window. The cycles ended sooner only where they repeated exactly, or were very slow to integrate. Any others are marked as still changing if their deposit varied by over 5% plus 0.005 atoms a nm² in the last 30, unless they swing. A swing's mean can depend on the time steps. The metal and each calculated compound of the film's two elements can grow, with no barrier to nucleation or to mixing, though a bare metal atom reaches a compound only through its pure solid, and one atomic layer of the earlier film can react in each cycle, or in the whole of a reactant's run by itself. Many windows rest on that depth. Si or B that nothing takes up stays adsorbed, so its dose limits itself by assumption. Bare foreign adatoms that are under 1e-20 a site name no solid, unless the face also holds islands of them, or bare carbon chains.", "crowding": "A fragment's binding weakens as in DFT's layers of it, or of one with the same two or more atoms other than H, and steeply beyond the densest, which a small cell can make too sharp for a large ligand. Any other, and NH3, is raised by the layer's spreading pressure times its van der Waals footprint, and if it's volatile by at most its binding. Any attraction in DFT's layers is left out, unless single atoms gather into islands. A gas with a calculated vapour pressure counts as volatile above 1e-4 Pa, a sharp switch that can itself start or stop the growth. Only this cycle's own layers lend their curves, so another cycle on this face may crowd the same fragment differently. A molecule that may lie on top of the layer takes almost no room, so one that evaporates slowly can pile up past a layer. A metal complex's saddle is raised as its reactants are, and any other by the mean of its two sides. There are no hydrogen bonds between unlike species, so NH3 and H2O are hindered too much. In 5678 of our rev-vdW-DF2 calculations of a fragment or a saddle in a layer of another, made after this rule was chosen, the mean rise was 0.52 eV, and 0.80 eV by this rule, whose mean error was 0.50 eV (77% of the rises' mean size). 40% of those layers were of O, CO, Cl or F, and 75% on pure metals. A full layer can jam, since a step's products need their whole size in it, which can give a false lack of growth. Growth can be very sensitive to those sizes: making one residue 7% smaller cut one cycle's a hundredfold, and giving fragments that differ only in H their own sizes, in place of one, moved some onsets by over 200 K, in several functionals alike. The model also assumes that H crowds only H, that bare metal atoms crowd only each other, that a co-reactant's own O, N, halogen, Si, B, Al or Zn species crowd only each other (but for O beside a halide or oxide precursor), and that all the rest crowd each other. In DFT's layers those groups do crowd each other. The assumption stands in for a real layer's defects and for reactions on top of it, so the groups' amounts can add up to more than a real face holds. One further run has a single group."}, "checks_against_measurements": ["This model missed our pass mark against published processes (70% of each outcome right, and temperatures within 50 K, better than guessing their median and 75% in order). So did an earlier version, whose cases guided its changes. It ran at its own doses, on flat faces, and is fitted to no case, but wasn't built blind to any. Growth counted, self-limited or not, at any temperature that the paper tried, unless one foreign solid stayed favoured. The figures are rev-vdW-DF2's. Its new cases are too few for a pass. Of 6 processes that grew the metal, it grew it in 3, but all of those are just old cases with one more dose. In 6 that grew an oxide or a nitride, it grew no metal, but nothing else either. For 7 precursors, its temperatures of decomposition were a mean 219 K from the published ones (42% of the absolute temperature; +162 K with its sign), or 120 K (23%; +40 K) if their carbon can become graphite, against 85 K for guessing their median. Many of the published ones are only upper bounds, and one is disputed. On the old cases, which are no test of the changes, it grew the metal in 19 of the 24 that did (RPBE in 4, and rev-vdW-DF2 in 2 if every adsorbate crowds every other), and wrongly in 3 of the 11 that didn't. It was off by 78 K (16%; +58 K) in 18 lowest reported temperatures of growth, against 47 K for guessing, and by 267 K (50%; +255 K) in 8 of decomposition, or 126 K (24%; +37 K) with graphite, against 86 K. Temperatures outside 50 to 650 °C count as those ends, and without graphite 9 of the 15 precursors didn't decompose below 650 °C. Most of the processes that grew the metal burn the ligands of Ru, Rh or Ir, and none confirms the model's growth from a chloride, or of a silicide or an aluminide.", "Against the tabulated enthalpies of 26 whole reactions of 12 precursors (halides, carbonyls and RuO₄), for each molecule of precursor, the mean absolute error was 1.57 eV (47% of the mean size) in rev-vdW-DF2, 1.59 (47%) in r²SCAN+rVV10, 1.94 (57%) in optB88-vdW and 1.76 (52%) in RPBE. Every one was too far uphill in every method, so the methods' spread doesn't show this error. VASP repeated three of them in all but RPBE, and was a further 0.05 to 0.36 eV uphill (2% to 13% of the error). In rev-vdW-DF2, 93 differences between them of over 0.3 eV (5.1 on average) were 15% off, and 95% had the right sign. So rev-vdW-DF2 missed our pass mark (0.5 eV and 15%). For 3 that burn two precursors' ligands, the mean absolute error was 5.53 eV (8.9% of the mean size) in rev-vdW-DF2, 4.46 (7.1%) in r²SCAN+rVV10, 5.67 (9.1%) in optB88-vdW and 4.88 (7.8%) in RPBE. So rev-vdW-DF2 missed our pass mark (the same).", "Against 15 barriers of small molecules on Ru, Rh, Ir and NiAl, derived from measurements (three are those of functionals that match molecular beams, one of them RPBE), the mean absolute error was 0.41 eV (46% of the mean size) in rev-vdW-DF2, 0.50 (55%) in r²SCAN+rVV10, 0.35 (39%) in optB88-vdW and 0.16 (18%) in RPBE. On average rev-vdW-DF2 put the 7 from the gas 0.56 eV (77%) too low, the 5 splittings on the surface 0.29 eV (31%) too low and the 3 recombinations 0.28 eV (22%) too high. In rev-vdW-DF2, 29 differences between them of over 0.2 eV (0.87 on average) were 58% off, and 86% had the right sign. So rev-vdW-DF2 missed our pass mark (0.2 eV and 25%, with differences under 50% off and 85% right in sign). RPBE met it. Trends between faces are barely tested. No measured case had a halogen, a precursor or a large ligand, or was on Mo or a silicide.", "Against 9 binding energies of H, O and small molecules on Ru, Rh and Ir, derived from measurements, the mean absolute error was 0.33 eV (29% of the mean size) in rev-vdW-DF2, 0.49 (43%) in r²SCAN+rVV10, 0.33 (29%) in optB88-vdW and 0.29 (25%) in RPBE. In rev-vdW-DF2, all of them were too strong. RPBE's error is mostly that of NH₃ and two alkanes, which it binds too weakly or not at all. In rev-vdW-DF2, 7 differences between them of over 0.2 eV (0.61 on average) were 25% off, and 100% had the right sign. So rev-vdW-DF2 missed our pass mark (0.2 eV and 25%, with differences under 50% off and 85% right in sign). Trends between faces are barely tested. No measured case had a halogen, a precursor or a large ligand, or was on Mo or a compound."], "this_network": {"fragments": 25, "steps": {"with a saddle": 31, "with no saddle on their lowest proposed path": 1, "with an estimated top": 1, "dropped, since a fragment of theirs falls apart by itself": 1}, "layers": 7}, "how_steps_are_given": "Each functional's list is the reaction energy and the barrier (electronic, in eV), and log10 of the rate constant per second at 200, 300 and 400 °C. All are for the bare face, and count from reactants that lie apart, so crowding changes them. A rate is the constant times each reactant's coverage, and a landing's is for one site at its dose's pressure. The bonds and the prefactor are rev-vdW-DF2's, and the prefactor goes with the electronic barrier at 300 °C. The lists of fastest steps rank only scissions, chosen transfers and desorption, and not additions or most other reverse steps, which may be faster.", "cycle": {"simulation": "rev-vdW-DF2's at 150 °C", "outcome": "self-limited growth; a dose converts or removes nearly all of the main solid within reach, so the amounts may depend on that assumed depth", "its last cycle's balance for each Mo atom, to two figures, without traces but with side reactions, which an endless supply of gas can make huge": "MoCl4(g) + 0.26 SiCl4(g) + 2.5 H2(g) → 0.24 Mo3Si(s) + 0.27 Mo(s) + 5 HCl(g)", "route": "One closed route along that cycle's net flows, for one unit of Mo3Si. Others run beside it, so its net reaction needn't be the balance.", "net": {"reaction": "3 MoCl4(g) + SiCl4(g) + 8 H2(g) → Mo3Si(s) + 16 HCl(g)", "electronic energy, and free energy at 200, 300 and 400 °C with each gas at 1 bar, in eV": {"rev-vdW-DF2": [3.12, 0.63, 0.09, -0.43], "r²SCAN+rVV10": [4.27, 1.78, 1.25, 0.73], "optB88-vdW": [4.46, 1.98, 1.44, 0.92], "RPBE": [3.58, 1.09, 0.56, 0.03]}, "agreement": "The functionals agree on the sign at 300 °C, where they differ by up to 1.35 eV, or 162% of its mean size.", "by_other_methods": {"about": "Enthalpy at 298 K, partly from measurement. The gases and the solid's free atoms are in each method, in Gaussians, with rev-vdW-DF2's vibrations. The atoms condense by their elements' measured enthalpies of sublimation (CRC Handbook, 2000), and a compound forms from its elements in rev-vdW-DF2. It has no spin–orbit coupling, whose lowering of a heavy atom would put deposition further downhill. No rate or simulation uses it. Against the tabulated enthalpies of 12 reductions of gaseous halides and oxides by H₂, the mean absolute error was 0.46 eV (20% of the mean size) in ωB97M-V, 0.55 (23%) in ωB97M(2) and 0.35 (15%) in CCSD(T). So ωB97M-V missed our pass mark (0.5 eV and 15%). On the 26 reactions by which the slabs' methods were checked, the mean absolute error was 0.72 eV (21% of the mean size) in ωB97M-V, 0.85 (25%) in ωB97M(2) and 0.32 (9.4%) in CCSD(T). On the 3 that burn ligands, the mean absolute error was 1.68 eV (2.7% of the mean size) in ωB97M-V, 1.68 (2.7%) in ωB97M(2) and 0.32 (2.1%) in CCSD(T) (on the 1 that gave a value). No scored case had Rh or Ir.", "enthalpy_at_25_°C_eV": {"CCSD(T)": -0.29, "ωB97M-V": 0.05, "ωB97M(2)": 0.63}}}, "doses": [{"dose": "MoCl4", "sum": "Mo3Si(s) + 3 MoCl4(g) → 3 Mo(s) + 3 MoCl3* + SiCl3*", "steps": [{"step": "MoCl4(g) → MoCl4*", "times": "3", "rev-vdW-DF2": [-3.28, 0.0, 3.7, 3.7, 3.6], "r²SCAN+rVV10": [-2.98, 0.0, 3.7, 3.7, 3.6], "optB88-vdW": [-3.21, 0.0, 3.7, 3.7, 3.6], "RPBE": [-1.45, 0.0, 3.7, 3.7, 3.6]}, {"step": "MoCl4* → MoCl3* + Cl*, with no saddle by assumption", "times": "3", "note": "Many starts of MoCl4* fell apart as they relaxed on the learned potential PET-MAD, so the simulation lets it split and rejoin with no saddle, beside any path that has one. DFT didn't test that.", "reaction_energy_eV": {"rev-vdW-DF2": -0.46, "r²SCAN+rVV10": -0.47, "optB88-vdW": -0.4, "RPBE": -0.43}}, {"step": "Mo3Si(s) → 3 Mo(s) + Si*", "reaction_energy_eV": {"rev-vdW-DF2": 0.87, "r²SCAN+rVV10": 1.03, "optB88-vdW": 0.8, "RPBE": 0.95}}, {"step": "Cl* + Si* → SiCl*", "rev-vdW-DF2": [0.14, 0.37, 8.5, 9.2, 9.6], "r²SCAN+rVV10": [0.07, 0.43, 7.8, 8.7, 9.2], "optB88-vdW": [0.07, 0.35, 8.7, 9.4, 9.8], "RPBE": [-0.12, 0.26, 9.6, 10.1, 10.5], "bonds_at_the_saddle": "Si–Cl 2.30 Å", "log10_prefactor": 12.5}, {"step": "SiCl* + Cl* → SiCl2*", "rev-vdW-DF2": [-0.01, 0.41, 8.0, 8.8, 9.3], "r²SCAN+rVV10": [0.02, 0.48, 7.3, 8.2, 8.8], "optB88-vdW": [-0.05, 0.39, 8.2, 9.0, 9.5], "RPBE": [0.03, 0.33, 8.8, 9.5, 9.9], "bonds_at_the_saddle": "Cl–Si 2.25 Å", "log10_prefactor": 12.4}, {"step": "SiCl2* + Cl* → SiCl3*", "rev-vdW-DF2": [-0.09, 0.25, 10.3, 10.8, 11.1], "r²SCAN+rVV10": [-0.09, 0.33, 9.4, 10.0, 10.5], "optB88-vdW": [-0.14, 0.22, 10.6, 11.0, 11.3], "RPBE": [-0.15, 0.29, 9.8, 10.4, 10.8], "bonds_at_the_saddle": "Si–Cl 3.01 Å", "log10_prefactor": 12.9}]}, {"dose": "SiCl4", "sum": "SiCl4(g) → SiCl3* + Cl*", "steps": [{"step": "SiCl4(g) → SiCl4*", "rev-vdW-DF2": [-0.43, 0.0, 4.8, 4.8, 4.7], "r²SCAN+rVV10": [-0.47, 0.0, 4.8, 4.8, 4.7], "optB88-vdW": [-0.54, 0.0, 4.8, 4.8, 4.7], "RPBE": [0.3, 0.3, -1.7, -0.9, -0.3]}, {"step": "SiCl4* → SiCl3* + Cl*", "note": "Its top is the highest of several saddles.", "rev-vdW-DF2": [-1.21, 0.26, 9.4, 9.9, 10.2], "r²SCAN+rVV10": [-1.04, 0.35, 8.4, 9.1, 9.5], "optB88-vdW": [-1.14, 0.33, 8.7, 9.3, 9.7], "RPBE": [-0.78, 0.62, 5.5, 6.7, 7.5], "bonds_at_the_saddle": "Si–Cl 2.14 Å", "log10_prefactor": 12.2}]}, {"dose": "H2", "sum": "3 Mo(s) + 3 MoCl3* + 2 SiCl3* + 8 H2(g) + Cl* → 2 Mo3Si(s) + 16 HCl(g)", "steps": [{"step": "SiCl3* → SiCl2* + Cl*", "times": "2", "rev-vdW-DF2": [0.09, 0.33, 9.5, 10.1, 10.6], "r²SCAN+rVV10": [0.09, 0.42, 8.7, 9.4, 10.0], "optB88-vdW": [0.14, 0.35, 9.3, 10.0, 10.4], "RPBE": [0.15, 0.45, 8.3, 9.2, 9.7], "bonds_at_the_saddle": "Si–Cl 3.01 Å", "log10_prefactor": 13.1}, {"step": "MoCl3* → MoCl2* + Cl*", "times": "3", "note": "Its lowest proposed path had no saddle. Any further barrier is the height of a pose on that path over the lowest one.", "rev-vdW-DF2": [0.0, 0.2, 11.2, 11.7, 12.0], "r²SCAN+rVV10": [-0.02, 0.22, 11.0, 11.5, 11.9], "optB88-vdW": [0.01, 0.2, 11.2, 11.7, 12.0], "RPBE": [-0.05, 0.2, 11.2, 11.6, 12.0], "log10_prefactor": 13.4}, {"step": "MoCl2* → MoCl* + Cl*", "times": "3", "rev-vdW-DF2": [0.21, 0.35, 9.5, 10.2, 10.6], "r²SCAN+rVV10": [0.24, 0.43, 8.7, 9.4, 10.0], "optB88-vdW": [0.21, 0.33, 9.7, 10.3, 10.8], "RPBE": [-0.05, 0.15, 11.7, 11.9, 12.1], "bonds_at_the_saddle": "Mo–Cl 4.00 Å", "log10_prefactor": 13.2}, {"step": "SiCl2* → SiCl* + Cl*", "times": "2", "rev-vdW-DF2": [0.01, 0.42, 8.3, 9.1, 9.6], "r²SCAN+rVV10": [-0.02, 0.46, 7.8, 8.7, 9.3], "optB88-vdW": [0.05, 0.44, 8.1, 8.9, 9.5], "RPBE": [-0.03, 0.31, 9.5, 10.0, 10.4], "bonds_at_the_saddle": "Cl–Si 2.25 Å", "log10_prefactor": 12.7}, {"step": "H2(g) → H2*", "times": "8", "rev-vdW-DF2": [-0.38, 0.0, 5.8, 5.7, 5.7], "r²SCAN+rVV10": [-0.45, 0.0, 5.8, 5.7, 5.7], "optB88-vdW": [-0.32, 0.0, 5.8, 5.7, 5.7], "RPBE": [-0.16, 0.0, 4.8, 4.7, 4.7]}, {"step": "SiCl* → Cl* + Si*", "times": "2", "rev-vdW-DF2": [-0.14, 0.24, 10.0, 10.4, 10.7], "r²SCAN+rVV10": [-0.07, 0.36, 8.7, 9.3, 9.8], "optB88-vdW": [-0.07, 0.27, 9.6, 10.1, 10.5], "RPBE": [0.12, 0.39, 8.4, 9.1, 9.6], "bonds_at_the_saddle": "Si–Cl 2.30 Å", "log10_prefactor": 12.5}, {"step": "MoCl* → Mo* + Cl*", "times": "3", "rev-vdW-DF2": [0.91, 0.98, 1.8, 3.6, 4.9], "r²SCAN+rVV10": [1.0, 1.1, 0.5, 2.6, 4.0], "optB88-vdW": [0.93, 0.98, 1.8, 3.6, 4.9], "RPBE": [1.07, 1.15, 0.0, 2.1, 3.6], "bonds_at_the_saddle": "Mo–Cl 4.04 Å", "log10_prefactor": 12.3}, {"step": "H2* → 2 H*", "times": "8", "rev-vdW-DF2": [0.2, 0.24, 10.7, 11.1, 11.3], "r²SCAN+rVV10": [0.16, 0.26, 11.1, 11.4, 11.6], "optB88-vdW": [0.27, 0.27, 9.9, 10.4, 10.7], "RPBE": [0.3, 0.3, 9.7, 10.2, 10.6], "bonds_at_the_saddle": "H–H 1.39 Å", "log10_prefactor": 13.2}, {"step": "Cl* + H* → HCl*", "times": "16", "rev-vdW-DF2": [0.87, 0.92, 4.7, 6.5, 7.7], "r²SCAN+rVV10": [0.9, 0.96, 4.3, 6.1, 7.4], "optB88-vdW": [0.83, 0.88, 5.1, 6.8, 8.0], "RPBE": [0.72, 0.74, 6.5, 8.0, 9.1], "bonds_at_the_saddle": "Cl–H 1.33 Å", "log10_prefactor": 14.6}, {"step": "HCl* → HCl(g)", "times": "16", "rev-vdW-DF2": [0.29, 0.29, 11.6, 12.0, 12.2], "r²SCAN+rVV10": [0.32, 0.32, 11.2, 11.7, 12.0], "optB88-vdW": [0.3, 0.3, 11.5, 11.9, 12.2], "RPBE": [-0.12, 0.0, 13.0, 13.1, 13.1], "log10_prefactor": 14.5}, {"step": "Mo* → Mo(s)", "times": "3", "reaction_energy_eV": {"rev-vdW-DF2": -1.19, "r²SCAN+rVV10": -1.27, "optB88-vdW": -1.19, "RPBE": -1.09}}, {"step": "3 Mo(s) + Si* → Mo3Si(s)", "times": "2", "reaction_energy_eV": {"rev-vdW-DF2": -0.87, "r²SCAN+rVV10": -1.03, "optB88-vdW": -0.8, "RPBE": -0.95}}]}]}, "competing_reactions": {"fastest_steps_of_each_reactant_and_ligand": {"MoCl4*": [{"step": "MoCl4* → MoCl3* + Cl*, with no saddle by assumption", "values": "as above"}, {"step": "MoCl4* → MoCl3* + Cl*", "rev-vdW-DF2": [-0.46, 0.12, 11.7, 11.9, 12.1], "r²SCAN+rVV10": [-0.47, 0.12, 11.7, 11.9, 12.1], "optB88-vdW": [-0.4, 0.17, 11.1, 11.4, 11.7], "RPBE": [-0.43, 0.19, 10.9, 11.3, 11.5], "bonds_at_the_saddle": "Mo–Cl 2.88 Å", "log10_prefactor": 13.0}, {"step": "MoCl4* + Si* → MoCl3* + SiCl*", "rev-vdW-DF2": [-0.32, 0.56, 7.0, 8.1, 8.8], "r²SCAN+rVV10": [-0.39, 0.62, 6.4, 7.6, 8.4], "optB88-vdW": [-0.33, 0.57, 6.9, 8.0, 8.7], "RPBE": [-0.55, 0.41, 8.6, 9.4, 9.9], "bonds_at_the_saddle": "Mo–Cl 3.43 Å, Cl–Si 2.50 Å", "log10_prefactor": 13.0}, {"step": "MoCl4* → MoCl4(g)", "rev-vdW-DF2": [3.28, 3.28, -15.5, -9.6, -5.4], "r²SCAN+rVV10": [2.98, 2.98, -12.2, -6.9, -3.2], "optB88-vdW": [3.21, 3.21, -14.7, -9.0, -4.9], "RPBE": [1.45, 1.45, 4.1, 6.5, 8.3], "log10_prefactor": 19.3}], "SiCl4*": [{"step": "SiCl4* → SiCl4(g)", "rev-vdW-DF2": [0.43, 0.43, 11.7, 12.3, 12.7], "r²SCAN+rVV10": [0.47, 0.47, 11.3, 11.9, 12.4], "optB88-vdW": [0.54, 0.54, 10.6, 11.3, 11.9], "RPBE": [-0.3, 0.0, 13.0, 13.1, 13.1], "log10_prefactor": 16.1}, {"step": "SiCl4* → SiCl3* + Cl*", "values": "as above"}], "H2*": [{"step": "H2* → H2(g)", "rev-vdW-DF2": [0.38, 0.38, 11.6, 12.2, 12.5], "r²SCAN+rVV10": [0.45, 0.45, 10.9, 11.5, 12.0], "optB88-vdW": [0.32, 0.32, 12.2, 12.6, 12.9], "RPBE": [0.16, 0.16, 13.0, 13.1, 13.1], "log10_prefactor": 15.5}, {"step": "H2* → 2 H*", "values": "as above"}, {"step": "H2* + Cl* → HCl* + H*", "rev-vdW-DF2": [1.06, 1.06, 2.7, 4.7, 6.2], "r²SCAN+rVV10": [1.06, 1.12, 2.1, 4.0, 5.3], "optB88-vdW": [1.11, 1.11, 2.3, 4.3, 5.8], "RPBE": [1.02, 1.02, 3.2, 5.1, 6.5], "bonds_at_the_saddle": "H–H 1.17 Å, H–Cl 1.47 Å", "log10_prefactor": 14.1}]}, "the_precursor_alone": {"about": "One dose and purge of the precursor on the clean face at 400 °C, in rev-vdW-DF2's simulation.", "gases_given_off_less_taken_up_per_nm2": {"MoCl4(g)": -5.7, "SiCl4(g)": 3.8, "MoCl3(g)": 0.025}, "left_on_each_nm2": {"Cl*": 5.3, "MoCl3*": 0.68, "MoCl2*": 0.18}, "one_of_its_routes": "MoCl4(g) → Mo(s) + 4 Cl*", "steps": [{"step": "MoCl4(g) → MoCl4*", "values": "as above"}, {"step": "MoCl4* → MoCl3* + Cl*, with no saddle by assumption", "values": "as above"}, {"step": "MoCl3* → MoCl2* + Cl*", "values": "as above"}, {"step": "MoCl2* → MoCl* + Cl*", "values": "as above"}, {"step": "MoCl* → Mo* + Cl*", "values": "as above"}, {"step": "Mo* → Mo(s)", "values": "as above"}]}, "by_thermodynamics": {"about": "Each reactant's most favourable overall reaction by itself or with the film, whatever its rate, among the calculated solids and this network's gases, by rev-vdW-DF2's free energy at 300 °C.", "MoCl4": {"reaction": "1/5 Mo3Si(s) + MoCl4(g) → 8/5 MoCl2(s) + 1/5 SiCl4(g)", "electronic energy, and free energy at 200, 300 and 400 °C with each gas at 1 bar, in eV": {"rev-vdW-DF2": [-2.3, -1.29, -1.09, -0.89], "r²SCAN+rVV10": [-2.2, -1.19, -0.99, -0.8], "optB88-vdW": [-2.41, -1.4, -1.2, -1.01], "RPBE": [-1.04, -0.03, 0.17, 0.37]}, "agreement": "The functionals disagree on the sign at 300 °C, where they differ by up to 1.37 eV, or 159% of its mean size."}, "SiCl4": "none", "H2": "none"}, "decomposition_in_the_gas": {"method": "Single points in Gaussian bases in our DFT code, on PBE0-D3(BJ) structures, for the single steps that a search with the learned potential OrbMol-v2 found likeliest. Saddles have transition-state theory's rates, and bonds that break without one a ceiling, from rejoining at every collision. The rates are for 10 Pa of the vapour in 100 Pa of N2, and are forward ones alone, so less is lost where the products rejoin. Surfaces, chains and routes of several steps aren't counted, and can be far faster. Against 5 measured rates of silanes' and aluminium alkyls' eliminations at high pressure, the rates were off by a mean factor of 18.1 in ωB97M-V, 19.8 in PBE0-D3(BJ) and 86.0 in r²SCAN-D4. As free-energy barriers, in ωB97M-V, 8 differences between them of over 0.2 eV (0.68 on average) were 29% off, and 100% had the right sign. So ωB97M-V missed our pass mark (tenfold, with differences under 50% off and 85% right in sign). No transition metal's rate was checked, nor the slowing at low pressure. These rates aren't in the simulation.", "MoCl4": {"fastest_at_400_°C": "MoCl4 → MoCl3 + Cl", "log10 of a ceiling on the calculated channels' forward rate per second at 200, 300 and 400 °C": {"ωB97M-V": [-19.1, -13.3, -9.4], "PBE0-D3(BJ)": [-20.2, -14.2, -10.2], "r²SCAN-D4": [-22.6, -16.1, -11.7], "ωB97M(2)": [-20.0, -14.1, -10.0], "CCSD(T)": [-18.8, -13.1, -9.2]}}, "SiCl4": {"fastest_at_400_°C": "SiCl4 → SiCl3 + Cl", "log10 of a ceiling on the calculated channels' forward rate per second at 200, 300 and 400 °C": {"ωB97M-V": [-33.7, -25.2, -19.3], "PBE0-D3(BJ)": [-31.8, -23.6, -18.0], "r²SCAN-D4": [-31.6, -23.5, -17.9], "ωB97M(2)": [-33.3, -24.9, -19.1], "CCSD(T)": [-32.7, -24.4, -18.6]}}, "H2": {"fastest_at_400_°C": "H2 → 2 H", "log10 of a ceiling on the calculated channels' forward rate per second at 200, 300 and 400 °C": {"ωB97M-V": [-39.8, -31.6, -25.8], "PBE0-D3(BJ)": [-38.0, -30.1, -24.5], "r²SCAN-D4": [-39.4, -31.3, -25.6], "ωB97M(2)": [-39.8, -31.6, -25.8], "CCSD(T)": [-40.2, -31.9, -26.1]}}}}, "simulated_growth": {"about": "Simulated every 25 °C. Growth is the metal's atoms a nm² in the last cycle, and counts from 0.15. It's unlimited, as in chemical vapour deposition, if it's over 30 or if a dose of the precursor by itself still deposits over a quarter as much after 200 to 1,900 s of it, on the shared steps, which lack any traps or routes that this cycle's add. That deposit may then still be changing, by tenfold or more. What one reactant deposits otherwise is named at about that share, and etching is a net loss of the metal. Such rates assume an endless supply of gas. Self-limited growth needn't be saturated, since the cycle may clear the residues that stop a reactant by itself. A window is where growth is self-limited, the metal's share of the deposit is within 9 at.% of the film's, the precursor doesn't go on depositing with its residues, and no foreign solid is named. One is named only if it's favoured at the end of every dose (in unlimited growth, of the precursor's), among the elements and the incomplete set of compounds, nearly all binary, that were calculated. The face also has to hold over one atom a nm² of each of its foreign elements, even if only in whole ligands, so a solid may be favoured within a window too. Of several, the one that gains most for each of its atoms is named, though another may be more stable. All four functionals put every checked deposition from a halide, a carbonyl or RuO4 too far uphill, by about half of its enthalpy's mean size, so a lack of growth, or etching, may be false even where they agree.", "doubt": "Up to 400 °C the film is etched as MoCl3 in only some functionals (350 to 400 °C in RPBE), so that may be their error. At 350 °C that gas's vapour pressure is about 1e-5 Pa in rev-vdW-DF2, 1e-5 Pa in r²SCAN+rVV10, 1e-6 Pa in optB88-vdW and 1e8 Pa in RPBE. In rev-vdW-DF2 at 150 to 200 °C a dose converts or removes nearly all of the main solid in the one layer within reach, so with a deeper reach it might go on. Whether rev-vdW-DF2 has a window rests on which adsorbates are assumed to crowd each other.", "rev-vdW-DF2": {"outcomes": {"50 °C": "no growth of Mo3Si, with solid MoCl2 favoured", "75 to 100 °C": "no growth of Mo3Si", "125 °C": "self-limited growth", "150 to 175 °C": "self-limited growth; a dose converts or removes nearly all of the main solid within reach, so the amounts may depend on that assumed depth", "200 °C": "self-limited growth, off the film's composition; a dose converts or removes nearly all of the main solid within reach, so the amounts may depend on that assumed depth", "225 to 450 °C": "self-limited growth, off the film's composition", "475 °C": "self-limited growth, off the film's composition; a dose converts or removes nearly all of the main solid within reach, so the amounts may depend on that assumed depth", "500 to 650 °C": "etching; a dose converts or removes nearly all of the main solid within reach, so the amounts may depend on that assumed depth"}, "°C": [100, 150, 200, 250, 300, 350, 400], "Mo in a cycle": [0.037, 2.3, 3.5, 2.3, 1.9, 1.8, 1.6], "Mo from the precursor alone": [0.014, 0.011, 0.019, 0, 0, 0, -0.0062], "at_100_°C_where_the_cycles_give_no_growth": {"left_on_each_nm2": {"SiCl3*": 3.2, "MoCl3*": 2.8, "MoCl2*": 0.15}, "most_limiting_step": "Cl* + H* → HCl*, in the dose and purge of H2. Its barrier on the bare face is 0.92 eV. Made ten times faster both ways, it raises the growth a few cycles later from 0.037 to 0.15, the most of 10 tried that pile up no residue. Over the last 20 of 200 more cycles the mean growth is 0.15 with that haste, and 0.037 without."}}, "r²SCAN+rVV10": {"outcomes": {"50 °C": "no growth of Mo3Si, with solid MoCl2 favoured", "75 to 125 °C": "no growth of Mo3Si", "150 °C": "self-limited growth; a dose converts or removes nearly all of the main solid within reach, so the amounts may depend on that assumed depth", "200 to 275 °C": "self-limited growth, off the film's composition", "300 to 500 °C": "self-limited growth; a dose converts or removes nearly all of the main solid within reach, so the amounts may depend on that assumed depth", "525 to 650 °C": "etching; a dose converts or removes nearly all of the main solid within reach, so the amounts may depend on that assumed depth"}, "°C": [100, 150, 200, 250, 300, 350, 400], "Mo in a cycle": [0, 0.79, 2.3, 1.9, 1.6, 1.3, 1.2], "Si in a cycle": [0, 0.36, 0.42, 0.091, 0.37, 0.42, 0.39], "Mo from the precursor alone": [0, 0, 0.019, 0.025, 0, -0.0056, -0.05], "at_125_°C_where_the_cycles_give_no_growth": {"left_on_each_nm2": {"SiCl3*": 1.9, "MoCl3*": 1.9, "MoCl2*": 1.1, "Cl*": 0.17}, "most_limiting_step": "Cl* + H* → HCl*, in the dose and purge of H2. Its barrier on the bare face is 0.96 eV. Made ten times faster both ways, it raises the growth a few cycles later from 0.069 to 0.25, the most of 11 tried that pile up no residue. Over the last 20 of 200 more cycles the mean growth is 0.25 with that haste, and 0.069 without."}}, "optB88-vdW": {"outcomes": {"50 to 75 °C": "no growth of Mo3Si, with solid MoCl2 favoured", "100 to 125 °C": "no growth of Mo3Si", "150 °C": "self-limited growth, off the film's composition", "175 °C": "self-limited growth; a dose converts or removes nearly all of the main solid within reach, so the amounts may depend on that assumed depth", "200 to 225 °C": "self-limited growth, off the film's composition; a dose converts or removes nearly all of the main solid within reach, so the amounts may depend on that assumed depth", "250 to 425 °C": "self-limited growth, off the film's composition", "475 to 500 °C": "etching", "525 to 650 °C": "etching; a dose converts or removes nearly all of the main solid within reach, so the amounts may depend on that assumed depth"}, "°C": [100, 150, 200, 250, 300, 350, 400], "Mo in a cycle": [0.026, 0.97, 3.2, 2.7, 1.9, 1.7, 1.4], "Si in a cycle": [-0.013, 0.091, 0.6, 0.28, 0.058, 0.029, 0.02], "Mo from the precursor alone": [0, 0.012, 0.018, 0, 0, 0, -0.013], "earlier_cycles_that_did_grow_where_the_last_doesn't,_if_ten_or_more": {"125 °C": 38}, "at_125_°C_where_the_cycles_give_no_growth": {"left_on_each_nm2": {"SiCl3*": 3.1, "MoCl3*": 2.7, "Cl*": 0.24, "MoCl2*": 0.15}, "most_limiting_step": "Cl* + H* → HCl*, in the dose and purge of H2. Its barrier on the bare face is 0.88 eV. Made ten times faster both ways, it raises the growth a few cycles later from 0.14 to 0.38, the most of 7 tried that pile up no residue. Over the last 20 of 200 more cycles the mean growth is 0.46 with that haste, and 0.14 without."}}, "RPBE": {"outcomes": {"50 to 100 °C": "no growth of Mo3Si", "125 to 325 °C": "self-limited growth, off the film's composition", "350 to 425 °C": "etching", "450 to 650 °C": "etching; a dose converts or removes nearly all of the main solid within reach, so the amounts may depend on that assumed depth"}, "°C": [100, 150, 200, 250, 300, 350, 400], "Mo in a cycle": [0.059, 0.69, 1.1, 0.7, 0.4, -0.2, -1.8], "Si in a cycle": [0, 0, 0, 0, 0, -0.068, -0.6], "Mo from the precursor alone": [0, 0, 0, -0.008, -0.096, "etches all within reach", "etches all within reach"], "at_100_°C_where_the_cycles_give_no_growth": {"left_on_each_nm2": {"MoCl*": 4.3, "Cl*": 0.82}, "most_limiting_step": "MoCl* → Mo* + Cl*, in the dose and purge of SiCl4. Its barrier on the bare face is 1.15 eV. Made ten times faster both ways, it raises the growth a few cycles later from 0.059 to 0.14, the most of 4 tried that pile up no residue. Over the last 20 of 200 more cycles the mean growth is 0.12 with that haste, and 0.059 without. It makes a bare adatom, which real growth may not need."}}, "rev-vdW-DF2, if every adsorbate crowds every other": {"50 to 75 °C": "no growth of Mo3Si, with solid MoCl2 favoured", "100 to 125 °C": "no growth of Mo3Si", "150 to 500 °C": "self-limited growth, off the film's composition", "525 to 575 °C": "etching", "600 to 650 °C": "etching; a dose converts or removes nearly all of the main solid within reach, so the amounts may depend on that assumed depth"}, "rev-vdW-DF2, if a metal atom can join or leave the film with one halogen, as at a kink": {"50 to 75 °C": "no growth of Mo3Si", "100 °C": "self-limited growth, off the film's composition", "125 °C": "self-limited growth, off the film's composition; a dose converts or removes nearly all of the main solid within reach, so the amounts may depend on that assumed depth", "150 °C": "self-limited growth; a dose converts or removes nearly all of the main solid within reach, so the amounts may depend on that assumed depth", "175 to 200 °C": "self-limited growth, off the film's composition; a dose converts or removes nearly all of the main solid within reach, so the amounts may depend on that assumed depth", "225 to 450 °C": "self-limited growth, off the film's composition", "475 °C": "self-limited growth, off the film's composition; a dose converts or removes nearly all of the main solid within reach, so the amounts may depend on that assumed depth", "500 to 650 °C": "etching; a dose converts or removes nearly all of the main solid within reach, so the amounts may depend on that assumed depth"}}, "one_simulated_cycle": {"about": "Cycle 100 of rev-vdW-DF2's simulation at 150 °C, on each nm². Only the largest amounts are given.", "doses": [{"dose": "MoCl4", "gases_given_off_less_taken_up": {"MoCl4(g)": -2.3}, "left_after_its_purge": {"MoCl3*": 2.8, "SiCl3*": 2.5, "Cl*": 0.24, "MoCl2*": 0.1}, "change_in_solids": {"Mo(s)": 8.5, "Mo3Si(s)": -2.5}}, {"dose": "SiCl4", "gases_given_off_less_taken_up": {"SiCl4(g)": -0.59}, "left_after_its_purge": {"SiCl3*": 3.3, "MoCl3*": 2.8, "Cl*": 0.35}, "change_in_solids": {"Mo(s)": 0.61, "Mo3Si(s)": -0.19}}, {"dose": "H2", "gases_given_off_less_taken_up": {"HCl(g)": 11, "H2(g)": -5.7, "SiHCl3(g)": 0.042}, "left_after_its_purge": {"Cl*": 3.3, "MoCl3*": 0.86, "MoCl2*": 0.65}, "change_in_solids": {"Mo(s)": -8.4, "Mo3Si(s)": 3.2}}]}, "simulated_window_up_to_400_°C": {"rev-vdW-DF2": "125 to 175 °C", "r²SCAN+rVV10": "150 to 175 and 300 to 400 °C", "optB88-vdW": "175 °C", "RPBE": "none", "agreement": "The functionals disagree on whether there is one.", "rev-vdW-DF2, if every adsorbate crowds every other": "none", "rev-vdW-DF2, if a metal atom can join or leave the film with one halogen, as at a kink": "150 °C", "caveat": "Within rev-vdW-DF2's window, a long dose of the precursor by itself favours solid MoCl2. It might go on decomposing on that solid, which the model can't show, so a real window may end far lower.", "solids_within_a_cycle": "At 150 °C rev-vdW-DF2 favours solid MoCl2 after MoCl4, by 0.07 eV an atom; and MoCl2 after SiCl4, by 0.03 eV an atom. The model keeps such atoms on top, for another dose to remove, so a real film may be less pure, or that solid.", "self-limited growth, without the window's other conditions": {"rev-vdW-DF2": "125 to 400 °C", "r²SCAN+rVV10": "150 to 400 °C", "optB88-vdW": "150 to 400 °C", "RPBE": "125 to 325 °C"}}}